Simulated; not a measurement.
{"material": "amorphous Sn₆₂Ga₂₀Hf₁₀Si₈ oxide", "family": "amorphous oxide semiconductors", "design": {"base": "Sn", "second": "Hf", "second_percent": 10, "third": "Si", "third_percent": 8, "fourth": "Ga", "fourth_percent": 20}, "nominal_atomic_percent": {"Ga": 6.9, "Hf": 3.45, "O": 65.52, "Si": 2.76, "Sn": 21.38}, "method": "The learned potential PET-MAD-S 1.6 cooled 6 melts of about 100 atoms (starting temperature 3200 to 3800 K) at 70 to 84 K/ps, with its pressure corrected to DFT's, to 45% of their starting temperature, and then to 300 K in a few ps. r²SCAN+rVV10 then relaxed each glass's atoms and volume at 0 K. Springs kept the hot anions from pairing. So fast a quench leaves more disorder than a real glass has, and the composition may really crystallise or unmix. VASP then calculated the cells in r²SCAN+rVV10 at one k-point, without spin. A cell counts as relaxed if no force is over 0.15 eV/Å. A learned potential proposes how the ions follow a strain or a field, and directions in which it slides are pinned. That can leave one cell's modulus a fifth too high. The moduli are Voigt's averages, an upper bound. Neighbours are counted within 1.32 times the cation's usual distance to its three nearest anions, and their means are over the cations. The mean bond length averages each kind of bond's median. The formation energy is from the elements' crystals and molecules, whose runs had their own cutoff and k-meshes, with no correction. The electrons' responses are plain r²SCAN's. ε∞ is from our DFT code, by perturbation theory on a 3×3×3 mesh, with the cells as VASP had relaxed them. The ions' part of κ is VASP's, with Born charges from a finite field at one k-point. The spectrum is VASP's, of independent electrons on a 3×3×3 mesh, with the empty bands raised by HSE06's shift. Tauc's line is fitted where α is 30,000 to 200,000 per cm, and no gap is given where it ends well below the cells' lowest transitions. The index is at 633 nm, from our DFT code's ε∞, with that spectrum's dispersion.", "check_against_measurements": {"summary": "Against measurements on dense films and bulk glasses of oxides and oxynitrides, this method's mean error, and its root-mean-square error in a change, were: density 1% low and 5% (45 cases); Young's modulus 18% low and 21% (29 cases); index 1% high and 3% (34 cases); dielectric constant κ 3% low and 37% (76 cases); Tauc gap 13% low and 23% (31 cases, and 1 with no value). Over amorphous materials of all sorts, they were 1% high and 2% for 50 bond lengths, and 1% high and 13% for 53 coordination numbers. No formation energy or thermal conductivity was compared. Those cases had ε∞ from VASP's finite field at one k-point, so the index and κ with our DFT code's ε∞ haven't been compared with measurements.", "properties": {"density": {"bar": "met", "least_change_taken_as_resolved": "12%"}, "Young's modulus": {"bar": "missed, with an error in a change of 21% (23% among films), against a bar of 11% and 64% for predicting no change", "least_change_taken_as_resolved": "26%"}, "refractive index": {"bar": "missed, with an error in a change of 4.1% among films, against a bar of 3.5% and 19% for predicting no change", "least_change_taken_as_resolved": "7%"}, "dielectric constant κ": {"bar": "missed, with an error in a change of 37% (45% among films), against a bar of 15% and 90% for predicting no change", "least_change_taken_as_resolved": "57%"}, "mean bond length": {"bar": "missed, with an error in a change of 2.7% among films, against a bar of 2% and 22% for predicting no change", "least_change_taken_as_resolved": "4%"}, "mean coordination number": {"bar": "missed, with an error in a change of 13% (15% among films), against a bar of 10% and 69% for predicting no change", "least_change_taken_as_resolved": "17%"}}}, "density_g_per_cm3": {"mean": 6.299, "standard_error": 0.05, "cells": 6}, "youngs_modulus_gpa": {"mean": 113.618, "standard_error": 3.652, "cells": 6}, "refractive_index": {"mean": 2.034, "standard_error": 0.006, "cells": 4}, "static_dielectric_constant": {"mean": 14.124, "standard_error": 0.576, "cells": 4}, "tauc_gap_ev": {"mean": 2.814, "standard_error": 0.081, "cells": 4}, "mean_coordination": {"mean": 5.556, "standard_error": 0.039, "cells": 6}, "mean_bond_length_angstrom": {"mean": 2.018, "standard_error": 0.005, "cells": 6}, "formation_energy_ev_per_atom": {"mean": -2.066, "standard_error": 0.012, "cells": 6}, "reuss_lower_bound_on_youngs_modulus_gpa": 89.359, "neighbours": {"Ga": {"O": {"number": 4.643, "median_distance_angstrom": 1.892}}, "Hf": {"O": {"number": 6.524, "median_distance_angstrom": 2.14}}, "O": {"Ga": {"number": 0.496, "median_distance_angstrom": 1.892}, "Hf": {"number": 0.349, "median_distance_angstrom": 2.14}, "Si": {"number": 0.165, "median_distance_angstrom": 1.635}, "Sn": {"number": 1.916, "median_distance_angstrom": 2.062}}, "Si": {"O": {"number": 4.062, "median_distance_angstrom": 1.635}}, "Sn": {"O": {"number": 5.883, "median_distance_angstrom": 2.062}}}, "spectrum": {"note": "Near and below the gap it includes the defect states that so fast a quench leaves.", "photon_energy_ev": [1.8, 2.3, 2.8, 3.3, 3.8, 4.3, 4.8, 5.3, 5.8], "epsilon_2": [0.0, 0.0, 0.019, 0.11, 0.356, 0.686, 0.954, 1.234, 1.48]}, "notes_on_the_results": {"remarks": ["HSE06's highest filled and lowest empty levels at Γ, which may be a defect's, lie 2.62, 2.78, 2.74, 2.58 eV apart in the cells. It puts the six levels on each side of the gap 1.12 eV further apart, on average, than r²SCAN does.", "Tauc's line is fitted to the cells' mean r²SCAN spectrum of independent electrons, raised by that much, where α is 30,000 to 200,000 cm⁻¹. α first reaches 10,000 cm⁻¹ at 3.40 eV and 100,000 cm⁻¹ at 4.80 eV.", "The cells' own indices are 2.049, 2.035, 2.018, 2.036, and those cells' mean density is 6.273 g/cm³."]}, "run_times": ["r²SCAN response to a field in our DFT code, 4 runs (99 to 104 atoms): 30 to 42 s each on one H100."]}